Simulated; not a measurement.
{"fragment": "PH2", "formula": "PH2", "face": "Rh(100)", "about": "Part of a network of reactions for the thermal atomic layer deposition of Rh on itself. The slab was cut from the crystal at rev-vdW-DF2's lattice (a = 3.811 Å), and is 7.6 Å thick, with its lowest 60% of atoms held. In rev-vdW-DF2 its surface energy is 14% above that of the lowest face that was tried, (111). In rev-vdW-DF2's tests of this slab with Cl, CO and an adatom, a finer k-mesh than the energies' moved an energy of adsorption by up to 0.01 eV (0.6%), a wider cell (where the site was the same) by 0.007 eV (0.4%), and more held layers by 0.02 eV (1.1%), where the percentages are of those energies' mean size.", "method": "Plane-wave PAW DFT. rev-vdW-DF2 made the structures and vibrations, from starts that learned potentials proposed, and r²SCAN+rVV10, optB88-vdW and RPBE are single points on those structures. optB88-vdW is close kin to rev-vdW-DF2, so their agreement shows little, and RPBE has no dispersion, so it binds large fragments too weakly. A star marks what is adsorbed. Each fragment is alone in its cell on a clean face, where a film that grows is crowded and rough. Energies are electronic, with no zero-point energy unless they say so. The slab is Rh80, with its lowest 48 atoms held, in a cell of 1.16 nm² by 22.5 Å, with a dipole correction. Its k-mesh is 2×2 shifted for structures and 3×3 for energies, which are extrapolated from a Gaussian smearing of 0.2 eV. Each energy had a search for lower electronic states. rev-vdW-DF2's also tested for a magnet, and the other methods have spin only where it found one. Free molecules and solids were relaxed in rev-vdW-DF2 too, in cells and meshes of their own, and each method has one cutoff for them and the slab. Atoms count as bonded within 1.22 times the sum of their covalent radii plus 0.1 Å, and hollows of different stacking aren't told apart. Wavenumbers are with the slab held still, so by the reduced mass the stretch of a bond to one of its atoms is too low, by up to about half where that atom is much the lighter.", "search": "The learned potential PET-MAD relaxed 32 starts, which were made by docking it at random sites. It then tried 16 changes to the lowest. Another learned potential relaxed 96 more starts. DFT relaxed 2 of the proposed structures.", "known_errors": ["Against 9 binding energies of H, O and small molecules on Ru, Rh and Ir, derived from measurements, the mean absolute error was 0.33 eV (29% of the mean size) in rev-vdW-DF2, 0.49 (43%) in r²SCAN+rVV10, 0.33 (29%) in optB88-vdW and 0.29 (25%) in RPBE. In rev-vdW-DF2, all of them were too strong. RPBE's error is mostly that of NH₃ and two alkanes, which it binds too weakly or not at all. In rev-vdW-DF2, 7 differences between them of over 0.2 eV (0.61 on average) were 25% off, and 100% had the right sign. So rev-vdW-DF2 missed our pass mark (0.2 eV and 25%, with differences under 50% off and 85% right in sign). Trends between faces are barely tested. No measured case had a halogen, a precursor or a large ligand, or was on Mo or a compound.", "A random 75 early fragments were searched again, about three times as hard and from another seed. In rev-vdW-DF2 that found a state over 0.1 eV lower (3% of a mean formation energy) in 6 of them, by at most 0.8 eV. The larger ones among them had had about 50 to 65 starts on PET-MAD, where later ones have 112."], "first_starts_that_became_something_else_on_PET-MAD": {"2 H* + P*": 17, "PH* + H*": 7}, "formation_energy_eV": {"reaction": "PH3(g) → PH2* + 0.5 H2(g)", "rev-vdW-DF2": -2.15, "r²SCAN+rVV10": -2.43, "optB88-vdW": -2.09, "RPBE": -1.56, "range": "0.87 eV, 42% of their mean size (0.34 eV without RPBE)", "signs": "agree"}, "in_rev-vdW-DF2": {"bonded": "P to 2 Rh", "bonds_to_the_slab_Å": {"P1–Rh(s)": [2.25, 2.25]}, "own_bonds_Å": {"P1–H2": 1.42, "P1–H3": 1.42}, "bader_charge_e": 0.15, "bader_charges_e": {"P1": 1.05, "H2": -0.45, "H3": -0.45}, "work_function_eV": {"clean": 5.37, "with_it": 5.07}, "d_band_centre_of_the_bonded_atoms_when_clean_eV": -1.69, "largest_move_of_a_slab_atom_Å": 0.1, "wavenumbers_cm-1": "43 246 337 464 490 517 1064 2306 2317", "structure_Å": "P1 0.00 0.00 1.86; H2 0.00 1.08 2.78; H3 0.00 -1.09 2.77; Rh(s) -1.40 0.01 0.09; Rh(s) 1.40 0.01 0.09"}, "run_times": ["a search for a fragment's poses with the learned potential PET-MAD (83 atoms): 111 s on 16 vCPUs (AMD EPYC).", "relaxations with a learned potential, and not DFT (83 atoms): 12 s on one shared H100.", "rev-vdW-DF2 relaxation of a slab, 3 runs (80 to 83 atoms): 67 to 236 s each on 16 vCPUs (AMD EPYC, Intel Xeon).", "rev-vdW-DF2 single point on a slab, with a search for lower electronic states, 3 runs (80 to 83 atoms): 26 to 580 s each on 16 vCPUs (AMD EPYC, Intel Xeon).", "r²SCAN+rVV10 single point on a slab, with a search for lower electronic states, 2 runs (80 to 83 atoms): 309 to 363 s each on 16 vCPUs (Intel Xeon).", "optB88-vdW single point on a slab, with a search for lower electronic states, 2 runs (80 to 83 atoms): 98 to 219 s each on 16 vCPUs (Intel Xeon).", "RPBE single point on a slab, with a search for lower electronic states, 2 runs (80 to 83 atoms): 41 to 81 s each on 16 vCPUs (Intel Xeon).", "rev-vdW-DF2 force constants of an adsorbate by finite differences in the DFT code (83 atoms): 399 s on 16 vCPUs (Intel Xeon)."]}